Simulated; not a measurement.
{"formula": "Sr2CaAl2Ge2", "space_group": "Immm", "property": "Bader charges", "method": {"name": "r²SCAN, with Bader's analysis of the density", "program": "our DFT code", "known_error": "In our tests on over 100 crystals, our DFT code's and VASP's mean charges of an element differed by 0.01 e in the median, and by about 0.3 e at most, in perchlorates, where our DFT code's match a calculation with all the electrons."}, "notes": ["A Bader charge is not an oxidation state: in a salt it's usually smaller, and in an alloy it also counts how the atoms share the space.", "Our own script averages the atoms' charges, and gives any maximum of the density on a bond between two like atoms of a non-metal or metalloid to those atoms.", "Electrons between the atoms, as in an electride, count as an atom's unless the density has a maximum there."], "caution": "Some of these results are doubtful; see the notes after them.", "values": {"mean_charges_e": {"Sr": 1.32, "Ca": 1.38, "Al": null, "Ge": -2.34}, "mean_basin_volumes_Å3": {"Sr": 21.8, "Ca": 16.3, "Al": 19.3, "Ge": 43.9}, "electrons_outside_the_atoms_per_formula_unit": null}, "structure": {"cell": {"a": 4.183, "b": 4.761, "c": 19.197}, "sites": [["Sr", "4i", 0, 0, 0.1836], ["Ca", "2b", 0, 0.5, 0.5], ["Al", "4j", 0.5, 0, 0.4348], ["Ge", "4i", 0, 0, 0.3607]], "relaxed_in": "r²SCAN", "starting_structure": "a calculated one from the Open Quantum Materials Database"}, "ground_state": {"method": "r²SCAN", "program": "our DFT code", "energy_above_hull_meV_per_atom": 23, "magnetic_order": "none"}, "notes_on_the_results": {"notes": ["The density has maxima away from the nuclei, whose 0.67 electrons per formula unit belong to no atom.", "Some are so faint that a small change of the density could remove them. Al has +0.67 e with them and about +0.33 without, so its charge is not settled.", "The basins leave out 3% of the cell, where the density is under 0.001 electrons per bohr³ or belongs to no atom."]}, "run_times": {"this_property": ["Our DFT code, r²SCAN single point with Bader charges (7 atoms, 512 k-points): 24 s on 4 vCPUs (AMD EPYC)."]}}